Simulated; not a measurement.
{"formula": "AgBi2RuO8", "space_group": "Cmmm", "property": "phonon spectrum", "method": {"name": "harmonic phonons by finite displacements in r²SCAN", "program": "The DFT code for the forces and phonopy 4.13 for the dynamical matrices, with our own scripts for the force constants, their interpolation and the sums", "known_error": "In our tests on crystals that r²SCAN makes magnetic metals, the highest optical frequency at Γ, without any longitudinal shift, was typically 4% from the measured one and at worst 19% (12 crystals), but it gave a stable ferromagnet (hcp Co) a large imaginary mode in two programs. Those tests had phonopy's usual interpolation, and not this one, which hasn't been tested against measurement. It's least sure for the softest sound waves, which it can make too stiff or too soft, and so for the displacements, above all in layers, chains or molecules."}, "notes": ["The force constants are from frozen waves at 6 distinct wavevectors, on a superlattice that is at least 9 Å across. The softest waves were calculated again with more k-points.", "The electrons are smeared by 0.15 eV, which weakens any anomaly that comes from the Fermi surface.", "On a superlattice under 10 Å across the displacements may be off by 5% or more, since it has few of the long waves on which they rest.", "The sums over the modes are given whether or not the crystal survives to each temperature, and leave out anharmonicity, thermal expansion, the electrons' part and the spins' part.", "The k-points can move a metal's low modes far: in our tests a denser mesh raised one by half in one metal, and made a large imaginary one real in another.", "The spectrum is that of this magnetic state, and weak moments that the real metal lacks could hide an instability.", "An instability that the Fermi surface causes between the calculated wavevectors could be missed, as could a weak one to a uniform strain.", "The Debye temperature is that of a Debye spectrum with the same mean frequency, and can lie far from the usual one, which rests on the sound waves.", "Wavevectors q are in the reciprocal axes of the conventional cell.", "The vibrations are calculated without spin–orbit coupling, which can shift them with such heavy atoms.", "The remaining notes are on the crystal's structure and ground state.", "Without a U, r²SCAN can turn an insulating oxide or halide with moments into a metal.", "The magnetic orders were compared without spin–orbit coupling, which is strong on Ru, and can change which is lowest.", "r²SCAN can give a metal moments that are too large, or that the real one lacks, and can choose the wrong order."], "caution": "Some of these results are doubtful; see the notes after them.", "structure": {"cell": {"a": 6.719, "b": 6.762, "c": 6.888}, "sites": [["Ag", "2a", 0, 0, 0], ["Bi", "4l", 0, 0.5, 0.2529], ["Ru", "2d", 0, 0, 0.5], ["O", "4g", 0.3041, 0, 0], ["O", "4h", 0.2912, 0, 0.5], ["O", "8n", 0, 0.1844, 0.2838]], "relaxed_in": "r²SCAN", "starting_structure": "a calculated one from the Alexandria database"}, "values": {"has_imaginary_modes": false, "highest_frequency_cm-1": 667, "optical_frequencies_at_gamma_cm-1": [63, 83, 96, 101, 124, 161, 189, 197, 202, 203, 208, 210, 222, 232, 263, 272, 291, 329, 366, 402, 411, 412, 430, 436, 446, 457, 471, 509, 523, 537, 557, 570, 647], "frequencies_at_zone_boundary_cm-1": {"q = (0, 0, 1/2)": [18, 54, 55, 63, 109, 128, 133, 142, 154, 170, 174, 181, 188, 204, 214, 218, 253, 254, 285, 328, 354, 361, 388, 392, 396, 418, 428, 436, 453, 484, 515, 523, 525, 554, 570, 646], "q = (1, 0, 0)": [43, 59, 63, 73, 79, 119, 119, 157, 173, 189, 189, 190, 193, 196, 197, 224, 236, 258, 275, 293, 315, 389, 390, 393, 407, 424, 444, 444, 456, 456, 505, 522, 526, 538, 561, 667], "q = (1, 0, 1/2)": [47, 54, 64, 80, 130, 143, 146, 158, 166, 168, 168, 189, 190, 190, 192, 229, 253, 259, 272, 309, 360, 377, 379, 389, 390, 396, 414, 435, 444, 473, 507, 509, 524, 544, 569, 665], "q = (1/2, 1/2, 0)": [64, 68, 77, 99, 110, 118, 133, 134, 142, 156, 179, 186, 203, 204, 212, 237, 238, 248, 264, 299, 312, 363, 364, 407, 412, 414, 419, 455, 466, 472, 497, 511, 533, 543, 585, 650], "q = (1/2, 1/2, 1/2)": [82, 83, 91, 102, 105, 112, 113, 154, 156, 176, 184, 188, 197, 201, 203, 221, 237, 253, 279, 297, 301, 346, 355, 413, 413, 418, 422, 440, 448, 479, 491, 515, 540, 546, 584, 650]}, "dispersion_cm-1": {"(ζ, 0, 0)": {"ζ = 0": [0, 0, 0, 63, 83, 96, 101, 124, 161, 189, 197, 202, 203, 208, 210, 222, 232, 263, 272, 291, 329, 366, 402, 411, 412, 430, 436, 446, 457, 471, 509, 523, 537, 557, 570, 647], "ζ = 1/2*": [41, 60, 71, 81, 104, 116, 122, 133, 140, 161, 180, 189, 212, 215, 227, 231, 232, 260, 275, 299, 313, 357, 395, 399, 410, 422, 430, 453, 463, 468, 502, 503, 533, 540, 586, 645], "ζ = 1": [43, 59, 63, 73, 79, 119, 119, 157, 173, 189, 189, 190, 193, 196, 197, 224, 236, 258, 275, 293, 315, 389, 390, 393, 407, 424, 444, 444, 456, 456, 505, 522, 526, 538, 561, 667]}, "(0, ζ, 0)": {"ζ = 0": [0, 0, 0, 63, 83, 96, 101, 124, 161, 189, 197, 202, 203, 208, 210, 222, 232, 263, 272, 291, 329, 366, 402, 411, 412, 430, 436, 446, 457, 471, 509, 523, 537, 557, 570, 647], "ζ = 1/2*": [37, 54, 57, 83, 101, 122, 124, 130, 173, 175, 185, 197, 200, 202, 210, 226, 232, 257, 272, 275, 324, 370, 390, 404, 407, 425, 429, 453, 456, 476, 498, 514, 539, 544, 556, 662], "ζ = 1": [43, 59, 63, 73, 79, 119, 119, 157, 173, 189, 189, 190, 193, 196, 197, 224, 236, 258, 275, 293, 315, 389, 390, 393, 407, 424, 444, 444, 456, 456, 505, 522, 526, 538, 561, 667]}, "(0, 0, ζ)": {"ζ = 0": [0, 0, 0, 63, 83, 96, 101, 124, 161, 189, 197, 202, 203, 208, 210, 222, 232, 263, 272, 291, 329, 366, 402, 411, 412, 430, 436, 446, 457, 471, 509, 523, 537, 557, 570, 647], "ζ = 1/4*": [17, 32, 63, 73, 73, 95, 123, 142, 157, 181, 184, 190, 201, 206, 209, 219, 245, 259, 288, 302, 328, 377, 397, 401, 411, 414, 429, 440, 456, 478, 513, 523, 531, 554, 571, 646], "ζ = 1/2": [18, 54, 55, 63, 109, 128, 133, 142, 154, 170, 174, 181, 188, 204, 214, 218, 253, 254, 285, 328, 354, 361, 388, 392, 396, 418, 428, 436, 453, 484, 515, 523, 525, 554, 570, 646]}}, "density_of_states": {"bin_width_cm-1": 40, "percent_of_modes": [1, 8, 8, 7, 12, 10, 6, 5, 3, 5, 11, 7, 7, 6, 3, 0, 3]}, "mean_frequency_cm-1": 300, "mean_frequency_by_element_cm-1": {"Ag": 158, "Bi": 127, "Ru": 241, "O": 368}, "debye_temperature_of_the_mean_frequency_K": 575, "widest_gap_cm-1": 49, "branch_groups": [{"branches": 35, "range_cm-1": [0, 592], "kinetic_energy_percent": {"O": 66, "Bi": 17}}, {"branches": 1, "range_cm-1": [641, 667], "kinetic_energy_percent": {"O": 100}}], "zero_point_energy_meV_per_atom": 55.7, "vibrational_free_energy_meV_per_atom": {"50 K": 55, "100 K": 53, "200 K": 42, "298 K": 22, "600 K": -77, "1000 K": -265}, "vibrational_entropy_J_per_K_mol_atoms": {"50 K": 2.0, "100 K": 6.5, "200 K": 15.6, "298 K": 23.1, "600 K": 38.7, "1000 K": 51.0}, "isochoric_heat_capacity_J_per_K_mol_atoms": {"50 K": 3.9, "100 K": 9.5, "200 K": 16.9, "298 K": 20.4, "600 K": 23.6, "1000 K": 24.5}, "isochoric_specific_heat_at_298_K_J_per_g_K": 0.325, "mean_on_site_force_constant_N_per_m": {"Ag": 214, "Bi": 271, "Ru": 415, "O": 148}, "rms_displacement_along_one_axis_at_298_K_Å": {"Ag": 0.081, "Bi": 0.072, "Ru": 0.063, "O": 0.096}, "rms_displacement_along_one_axis_at_0_K_Å": {"Ag": 0.036, "Bi": 0.029, "Ru": 0.031, "O": 0.061}, "rms_displacement_by_axis_at_298_K_Å": {"Ag": {"a": 0.066, "b": 0.107, "c": 0.063}, "Bi": {"a": 0.081, "b": 0.072, "c": 0.06}, "Ru": {"a": 0.062, "b": 0.071, "c": 0.057}, "O": {"a": 0.101, "b": 0.104, "c": 0.08}}}, "ground_state": {"method": "r²SCAN", "program": "dft", "energy_above_hull_meV_per_atom": 80, "magnetic_order": "antiferromagnetic"}, "notes_on_the_results": {"notes": ["For the interpolation, each force constant is shared among its pair's periodic images, with weights that fall as the seventh power of their distance, and the shares are then adjusted to meet Born and Huang's conditions of rotational invariance and zero stress. That leaves the modes at the superlattice's own wavevectors as they were calculated.", "The zone's boundary is listed only where a wave doubles the cell. The softest mode there has 61% of its kinetic energy on Bi, 25% on Ru and 14% on O, and moves the atoms mostly along b. Ru moves furthest.", "It's calculated as a metal, without LO–TO splitting, so if the real crystal has a gap, the top of each band of modes may be too low.", "The forces are those of its calculated antiferromagnetic order at 0 K.", "The dispersion's lines are in the reciprocal axes of the conventional cell, and run from Γ up to the wave that doubles the primitive cell. A point with * is interpolated, which is least sure for the lowest branches, and can make a real mode imaginary, or an imaginary one real. On a superlattice under 10 Å across, a low mode with * can be off by half or more, as one was in our test of HfVGe.", "The remaining notes are on the crystal's structure and ground state.", "The crystal's relaxation began in space group P2/m with 12 atoms in the primitive cell, and ended within 0.03 Å of the higher symmetry of space group Cmmm."]}, "run_times": {"this_property": ["r²SCAN single point, 62 runs (spin-polarised): from 87 s (24 atoms, 256 k-points) to 34 min (48 atoms, 300 k-points) on 16 vCPUs (Intel Xeon), summing to 8.9 h.", "phonopy, phonon spectrum and thermal properties from given force constants (12 atoms): 2 s on 4 vCPUs (AMD EPYC).", "phonopy, phonon spectrum and thermal properties from given force constants (12 atoms): 2 s on 1 vCPU (Intel Xeon).", "phonopy, phonon density of states from given force constants (12 atoms): 1 s on 1 vCPU (Intel Xeon).", "phonopy, phonon dispersion from given force constants (12 atoms): 1 s on 1 vCPU (Intel Xeon).", "Together these used 142 vCPU-hours."]}}